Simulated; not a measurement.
{"formula": "PdF4", "space_group": "Fdd2", "property": "effective masses", "method": {"name": "r²SCAN without spin–orbit coupling or phonons, as the bare bands' conductivity masses, averaged over each edge's carriers at 300 K", "program": "The DFT code and BoltzTraP2 26.3.1"}, "notes": ["A carrier's mass is the harmonic mean over directions.", "The distance to the next band is the least at one k-point, among the states within 0.1 eV of the edge.", "Coordinates of k are in the reciprocal axes of the conventional cell.", "The remaining notes are on the crystal's structure and ground state.", "In our tests on compounds of Rh, Ir, Pd, Pt or Au with oxygen or a halogen, the gap in r²SCAN was typically 30 to 50% narrower than HSE06's, which may itself be too wide."], "caution": "Some of these results are doubtful; see the notes after them.", "values": {"electron_mass_mₑ": 7.1, "electron_masses_by_direction_mₑ": {"along b": 5.9, "along c": 7.3, "along a": 8.7}, "electron_density_of_states_mass_mₑ": 14, "effective_density_of_conduction_states_at_300_K_per_cm3": 1.2e+21, "conduction_bottom_at": "near k = (0.25, 0.42, 0)", "distance_to_the_next_conduction_band_eV": 0.23, "hole_mass_mₑ": 9.2, "hole_masses_by_direction_mₑ": {"along b": 6.7, "along c": 11, "along a": 11}, "hole_density_of_states_mass_mₑ": 8.7, "effective_density_of_valence_states_at_300_K_per_cm3": 6.5e+20, "valence_top_at": "Γ", "distance_to_the_next_valence_band_eV": 0.09}, "structure": {"cell": {"a": 9.159, "b": 9.426, "c": 5.793}, "sites": [["Pd", "8a", 0, 0, 0], ["F", "16b", 0.1132, 0.0894, 0.7807], ["F", "16b", 0.1144, 0.0915, 0.2589]], "relaxed_in": "r²SCAN", "starting_structure": "a calculated one from the Materials Project"}, "ground_state": {"method": "r²SCAN", "program": "dft", "energy_above_hull_meV_per_atom": 0, "magnetic_order": "none"}, "notes_on_the_results": {"notes": ["HSE06 puts the conduction bottom at Γ, so the electrons' masses may differ from these.", "The gap of these bands, 1.29 eV, is well under HSE06's with spin–orbit coupling, 2.98, so their edges may be other states than the real ones, or have other shapes.", "The remaining notes are on the crystal's structure and ground state.", "The crystal's relaxation began in space group Cc with 10 atoms in the primitive cell, and ended within 0.03 Å of the higher symmetry of space group Fdd2."], "on_the_method": {"known_error": "We have no test on bands as narrow as its electrons' and holes', whose masses depend strongly on the functional, and whose real carriers often hop as small polarons."}}, "run_times": {"this_property": ["r²SCAN single point with band energies, 2 runs (10 atoms, 72 k-points): 8 s (bands at 1 k-point) and 16 s (bands at 95 k-points) on 4 vCPUs (AMD EPYC).", "r²SCAN single point with band energies, 4 runs (10 atoms, 72 k-points): from 12 s (bands at 200 k-points) to 17 s (bands at 277 k-points) on 16 vCPUs (AMD EPYC), summing to 58 s.", "BoltzTraP2, band interpolation and Boltzmann transport (10 atoms, 6 bands, 540 irreducible k-points): 14 s on 4 vCPUs (AMD EPYC).", "Together these used 18 vCPU-minutes."]}}